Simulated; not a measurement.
{"formula": "Ag2HgCl6", "space_group": "P2_1/c", "property": "orbital make-up of the electronic states", "method": {"name": "r²SCAN+rVV10, with Löwdin's projections of the states", "program": "our DFT code", "known_error": "In our tests on 61 crystals, our DFT code and VASP agreed within 0.05 eV on a centre and 1 point on a share nine times in ten, but another choice of orbitals often changes a share by 10 to 60% of itself, and typically moves a centre by 0.1 eV, or by 0.3 for an early metal's d and 0.7 for a metal's p."}, "notes": ["Our DFT code projects the states on free atoms' orbitals, made orthogonal by Löwdin's method, and our own script averages over energy, so counts and shares are approximate.", "A shell's centre is the mean energy of the middle 80% of its filled states, over all its element's atoms, and its marks are the means around their 10% and 90% points. Its count includes its share of the bonds, so a formally empty shell has one too.", "Energies are from the valence-band top, and states are counted down to −12 eV, or −17 for Hg 5d and Cl 3p. A shell may have gaps between its marks, so its centre is a mean and needn't be a level. Weight in a distant band can pull a mark far out, and the centre too.", "The shares of the highest filled and the lowest empty state are means over any states that are degenerate with them. Those within 0.3 eV can differ, since a flatter band nearby can outweigh that state.", "The rest of the states lies in shells that aren't named, such as most elements' outer s, or in no orbital, as between the atoms. Most metals' empty p shells aren't projected on, so their neighbours' counts and shares take in part of that weight.", "These states are calculated without spin–orbit coupling, which would split Hg 5d.", "The remaining notes are on the crystal's structure and ground state.", "r²SCAN+rVV10 can choose the wrong magnetic order, or give one to a crystal that really has none."], "caution": "The crystal's structure or ground state is in some doubt; see the notes after the results.", "values": {"filled_shells": {"Ag 4d": {"electrons_per_atom": 9.5, "centre_eV": -3.31, "lower_mark_eV": -4.9, "upper_mark_eV": -1.2}, "Hg 5d": {"electrons_per_atom": 10.0, "centre_eV": -5.65, "lower_mark_eV": -6.1, "upper_mark_eV": -3.6}, "Cl 3p": {"electrons_per_atom": 5.5, "centre_eV": -2.36, "lower_mark_eV": -4.9, "upper_mark_eV": -0.6}}, "shares_within_0.3_eV_of_the_valence_band_top_percent": {"Cl 3p": 68, "Ag 4d": 28, "Hg 5d": 2, "the rest": 2}, "shares_within_0.3_eV_of_the_conduction_band_bottom_percent": {"Cl 3p": 62, "Ag 4d": 35, "the rest": 3}, "shares_of_the_highest_filled_state_percent": {"Cl 3p": 66, "Ag 4d": 32, "the rest": 2}, "shares_of_the_lowest_empty_state_percent": {"Cl 3p": 61, "Ag 4d": 36, "the rest": 3}}, "structure": {"cell": {"a": 6.49, "b": 5.874, "c": 12.686, "beta": 114.82}, "sites": [["Ag", "4e", 0.3314, -0.008, 0.8271], ["Hg", "2a", 0, 0, 0], ["Cl", "4e", 0.04, 0.2449, 0.8392], ["Cl", "4e", 0.315, 0.7449, 0.4845], ["Cl", "4e", 0.3762, 0.2612, 0.1821]], "relaxed_in": "r²SCAN+rVV10", "starting_structure": "a calculated one from the Alexandria database"}, "ground_state": {"method": "r²SCAN+rVV10", "program": "our DFT code", "energy_above_hull_meV_per_atom": 25, "magnetic_order": "antiferromagnetic"}, "notes_on_the_results": {"notes": ["The remaining notes are on the crystal's structure and ground state.", "The crystal's strongest bonds, judged by their lengths, formed layers before its relaxation, and now form a three-dimensional network.", "The ground state's band edges weren't searched for again with spin–orbit coupling, so its gap with that may be too wide.", "In r²SCAN+rVV10, a gap as narrow as this crystal's is often half the real one, or less."]}, "run_times": {"this_property": ["Our DFT code, r²SCAN+rVV10 single point with density of states (36 atoms, 45 k-points, 250-point k-mesh for the density of states, spin-polarised): 2.3 min on 16 vCPUs (AMD EPYC)."]}}